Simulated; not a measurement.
{"formula": "Mg3Ta2O8", "space_group": "Cmce", "property": "dielectric response", "method": {"name": "r²SCAN perturbation theory, at 0 K", "program": "dft", "known_error": "In our tests against measurements, in r²SCAN, electronic permittivities under 5, in transition metals' compounds, were typically 10% off (4 crystals), and static ones under 20 were 4% off (85, mostly measured at room temperature)."}, "notes": ["The indices and the reflectance, at normal incidence, hold well below the gap and above the vibrations, and the polarisability is by Clausius and Mossotti's relation. A single permittivity is a mean over directions, and the single index and the reflectance follow from the mean electronic permittivity. The principal indices are listed lowest first, and the birefringence is their spread.", "Tensors have x along a and y in the plane of a and b, and a Born tensor is that of the atom at its site's listed position, with a row for each direction of the field. An element's sites are numbered in the structure's order.", "The listed frequencies are harmonic, at Γ and transverse, with each degenerate set given once. Stability away from Γ wasn't calculated.", "The values leave out spin–orbit coupling.", "The remaining notes are on the crystal's structure and ground state.", "In a wide-gap oxide of Ti, V, Nb, Ta, Mo or W, the gap in r²SCAN is typically 0 to 15% below the measured edge of absorption, by our tests."], "caution": "The crystal's structure or ground state is in some doubt; see the notes after the results.", "structure": {"cell": {"a": 6.126, "b": 11.873, "c": 8.571}, "sites": [["Mg", "4a", 0, 0, 0], ["Mg", "8e", 0.25, 0.1309, 0.25], ["Ta", "8f", 0, 0.1246, 0.6175], ["O", "8f", 0, 0.0003, 0.2428], ["O", "8f", 0, 0.2431, 0.232], ["O", "16g", 0.2421, 0.116, 0.4913]], "relaxed_in": "r²SCAN", "starting_structure": "a guess, made by putting other elements into another crystal's structure, and relaxing or resizing it with learned potentials"}, "values": {"static_permittivity": 7.8, "electronic_permittivity": 3.29, "ionic_permittivity": 4.52, "refractive_index": 1.81, "principal_refractive_indices": [1.809, 1.81, 1.82], "birefringence": 0.01, "reflectance_below_the_gap": 0.084, "electronic_polarisability_Å3_per_formula_unit": 16.1, "static_permittivity_tensor": [[7.69, 0, 0], [0, 8.29, 0], [0, 0, 7.43]], "electronic_permittivity_tensor": [[3.27, 0, 0], [0, 3.28, 0], [0, 0, 3.31]], "born_charges_e": [{"site": "Mg1", "mean": 2.38, "tensor": [[2.89, 0, 0], [0, 1.92, -0.32], [0, -0.52, 2.31]]}, {"site": "Mg2", "mean": 2.37, "tensor": [[2.04, 0, -0.48], [0, 2.66, 0], [0.02, 0, 2.4]]}, {"site": "Ta", "mean": 3.92, "tensor": [[3.81, 0, 0], [0, 3.94, 0.09], [0, 0.16, 4.01]]}, {"site": "O1", "mean": -1.97, "tensor": [[-1.45, 0, 0], [0, -2.34, 0.76], [0, 0.93, -2.12]]}, {"site": "O2", "mean": -1.88, "tensor": [[-1.34, 0, 0], [0, -2.69, 0.79], [0, 0.95, -1.6]]}, {"site": "O3", "mean": -1.81, "tensor": [[-2.25, 0.12, 0.86], [0.15, -1.26, -0.02], [0.78, -0.16, -1.93]]}], "infrared_active_frequencies_cm-1": [126, 127, 178, 193, 202, 204, 222, 243, 275, 278, 305, 309, 320, 333, 363, 365, 371, 379, 401, 414, 414, 419, 444, 463, 661, 674, 752, 771, 830, 872, 883], "permittivity_that_each_adds": [0.0, 0.02, 0.0, 0.14, 0.12, 0.0, 0.0, 0.0, 0.23, 0.14, 0.24, 0.02, 0.11, 0.09, 0.38, 0.8, 0.01, 0.76, 0.14, 0.22, 0.02, 0.01, 0.02, 0.01, 0.33, 0.32, 0.27, 0.07, 0.04, 0.01, 0.0], "other_optical_frequencies_cm-1": [84, 95, 101, 108, 130, 136, 137, 166, 209, 225, 225, 241, 247, 257, 257, 287, 292, 305, 313, 318, 324, 348, 351, 372, 376, 410, 412, 413, 414, 424, 433, 447, 457, 460, 469, 658, 721, 740, 749, 749, 762, 792, 873, 885], "highest_polar_longitudinal_frequency_cm-1": 892}, "ground_state": {"method": "r²SCAN", "program": "dft", "energy_above_hull_meV_per_atom": 77, "magnetic_order": "none"}, "notes_on_the_results": {"notes": ["Of the 4.52 that the ions add to the mean permittivity, 0.80 comes from the vibration at 365 cm⁻¹ (kinetic energy 70% Mg and 29% O), 0.76 from that at 379 cm⁻¹ (70% Mg and 29% O) and 0.38 from that at 363 cm⁻¹ (84% Mg and 15% O). The lowest vibration that adds 0.1 or more is at 193 cm⁻¹ (58% Mg and 38% O), and adds 0.14. The polar vibrations' mean frequency, weighted by what each adds and taken over inverse squares, is 358 cm⁻¹.", "The lowest optical vibration's kinetic energy is 79% Ta and 20% O, and the highest one's 100% O.", "The structure's symmetry forbids piezoelectricity.", "The remaining notes are on the crystal's structure and ground state.", "Another structure of this formula, one built by analogy with a form of Zn₃Ta₂O₈, in space group C2/c, lies 20 meV per atom below the crystal."]}, "run_times": {"this_property": ["r²SCAN DFPT Γ-point phonons, permittivity and Born charges with their ground state (26 atoms, 45 k-points, further k-points of its own for the field's response): 60 s on 16 vCPUs (AMD EPYC)."]}}